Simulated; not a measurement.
{"formula": "Ba3Ag2In4", "space_group": "C2/m", "property": "orbital make-up of the electronic states", "method": {"name": "r²SCAN, with Löwdin's projections of the states", "program": "our DFT code", "known_error": "In our tests on 61 crystals, our DFT code and VASP agreed within 0.05 eV on a centre and 1 point on a share nine times in ten, but another choice of orbitals often changes a share by 10 to 60% of itself, and typically moves a centre by 0.1 eV, or by 0.3 for an early metal's d and 0.7 for a metal's p."}, "notes": ["Our DFT code projects the states on free atoms' orbitals, made orthogonal by Löwdin's method, and our own script averages over energy, so counts and shares are approximate.", "A shell's centre is the mean energy of the middle 80% of its filled states, over all its element's atoms, and its marks are the means around their 10% and 90% points. Its count includes its share of the bonds, so a formally empty shell has one too.", "Energies are from the Fermi level, and states are counted down to −12 eV, or −17 for Ba 5p, In 5s and In 5p. A shell may have gaps between its marks, so its centre is a mean and needn't be a level. Weight in a distant band can pull a mark far out, and the centre too.", "Densities of states are of both spins, and are converged to about 5%, except beside narrow peaks and in dips. Those at the Fermi level are averaged over about 0.1 eV, so beside a steep edge they take in its tail.", "The rest of the states lies in shells that aren't named, such as most elements' outer s, or in no orbital, as between the atoms. Most metals' empty p shells aren't projected on, so their neighbours' counts and shares take in part of that weight.", "The empty d shell of Ba is projected on for the shares, and not for the counts.", "The d shell of Ba is wide enough to take in part of the neighbours' states, so its weight at the Fermi level can be too high.", "These states are calculated without spin–orbit coupling, which would split Ba 5p and In 5p."], "values": {"filled_shells": {"Ba 5p": {"electrons_per_atom": 6.0, "centre_eV": -13.76, "lower_mark_eV": -14.1, "upper_mark_eV": -13.4}, "Ag 4d": {"electrons_per_atom": 9.9, "centre_eV": -4.63, "lower_mark_eV": -5.0, "upper_mark_eV": -4.2}, "In 5s": {"electrons_per_atom": 1.4, "centre_eV": -5.12, "lower_mark_eV": -6.6, "upper_mark_eV": -2.3}, "In 5p": {"electrons_per_atom": 2.6, "centre_eV": -1.51, "lower_mark_eV": -6.1, "upper_mark_eV": -0.2}}, "states_at_the_fermi_level_per_eV_per_atom": 0.68, "mean_states_per_eV_per_atom_in_ranges_from_the_fermi_level": {"−1.5 to 0 eV": 0.63, "−0.3 to 0 eV": 0.77, "0 to 0.3 eV": 0.42, "0 to 1.5 eV": 0.46}, "shares_at_the_fermi_level_percent": {"In 5p": 60, "Ba 5d": 29, "In 5s": 2, "Ag 4d": 2, "the rest": 7}, "states_at_the_fermi_level_per_eV_per_atom_of_its_element": {"Ba 5d": 0.6, "Ag 4d": 0.047, "In 5s": 0.035, "In 5p": 0.91}}, "structure": {"cell": {"a": 12.429, "b": 5.018, "c": 9.864, "beta": 111.31}, "sites": [["Ba", "2a", 0, 0, 0], ["Ba", "4i", 0.315, 0, 0.3558], ["Ag", "4i", 0.4075, 0, 0.7354], ["In", "4i", 0.0147, 0, 0.3552], ["In", "4i", 0.2555, 0, 0.9171]], "relaxed_in": "r²SCAN", "starting_structure": "a calculated one from the Alexandria database"}, "ground_state": {"method": "r²SCAN", "program": "our DFT code", "energy_above_hull_meV_per_atom": 41, "magnetic_order": "none"}, "notes_on_the_results": {"notes": ["Within 1.5 eV of the Fermi level the density of states, per eV and atom and averaged over about 0.1 eV, is highest (0.93) at −0.50 eV. It stays above half of that from −1.08 to +0.13 eV. Within 1.5 eV of the Fermi level it is lowest (0.20) at +0.55 eV."]}, "run_times": {"this_property": ["Our DFT code, r²SCAN single point with density of states, 2 runs (9 atoms, 256 k-points, 1,372-point k-mesh for the density of states): 55 to 60 s each on 16 vCPUs (AMD EPYC).", "Of these, the runs added for the analysis of the shells (methods run: r²SCAN) used 15 vCPU-minutes.", "Of these, the runs added for the analysis of the Fermi level (methods run: r²SCAN) used 16 vCPU-minutes.", "A calculation may also rest on runs that weren't added for it."]}}